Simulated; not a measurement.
{"formula": "K3SbSe3S", "space_group": "R3c", "property": "Bader charges", "method": {"name": "r²SCAN+rVV10, with Bader's analysis of the density", "program": "our DFT code", "known_error": "In our tests on over 100 crystals, our DFT code's and VASP's mean charges of an element differed by 0.01 e in the median, and by about 0.3 e at most, in perchlorates, where our DFT code's match a calculation with all the electrons."}, "notes": ["A Bader charge is not an oxidation state: in a salt it's usually smaller, and in an alloy it also counts how the atoms share the space.", "Our own script averages the atoms' charges, and gives any maximum of the density on a bond between two like atoms of a non-metal or metalloid to those atoms.", "The values leave out spin–orbit coupling.", "The remaining notes are on the crystal's structure and ground state.", "The gap in r²SCAN+rVV10 is typically 20 to 30% too narrow, by our tests."], "values": {"mean_charges_e": {"K": 0.81, "Sb": 1.3, "Se": -0.91, "S": -1.0}, "mean_basin_volumes_Å3": {"K": 21.9, "Sb": 21.1, "Se": 40.6, "S": 36.9}}, "structure": {"cell": {"a": 11.346, "c": 13.231}, "sites": [["K", "18b", 0.0166, 0.4839, 0], ["Sb", "6a", 0, 0, 0.0137], ["Se", "18b", 0.0927, 0.5326, 0.7412], ["S", "6a", 0, 0, 0.3363]], "relaxed_in": "r²SCAN+rVV10", "starting_structure": "a calculated one, made by putting other elements into a structure from the Materials Project or the Crystallography Open Database and relaxing it with the learned potential PET-OMat"}, "ground_state": {"method": "r²SCAN+rVV10", "program": "our DFT code", "energy_above_hull_meV_per_atom": 1, "magnetic_order": "none"}, "run_times": {"this_property": ["Our DFT code, r²SCAN+rVV10 single point with Bader charges (16 atoms, 108 k-points): 27 s on 16 vCPUs (Intel Xeon)."]}}